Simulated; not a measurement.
{"formula": "CsIrHBr6", "space_group": "P1", "property": "refractive index and optical absorption", "method": {"name": "r²SCAN+rVV10 by independent particles, moved to HSE06's gap, without excitons, local fields, phonons or spin–orbit coupling", "program": "dft", "known_error": "We have no test on magnets, and in our tests on 54 other crystals with direct gaps over 1.2 eV, it missed the refractive index measured below the gap by 3% on average."}, "notes": ["Spin–orbit coupling, which is left out, may change the gap and this spectrum.", "The onsets share the error of HSE06's gap. In our one test on a magnet of a 4d or 5d metal HSE06's gap was about 2 eV wider than the measured one, and in 44 magnetic insulators of 3d metals it missed by 0.7 eV on average.", "The remaining notes are on the crystal's structure and ground state.", "Without a U, the gap in r²SCAN+rVV10 of a compound with moments on an open d shell can be several times too narrow.", "The magnetic orders were compared without spin–orbit coupling, which is strong on Ir, and can change which is lowest.", "r²SCAN+rVV10 can choose the wrong magnetic order, or give one to a crystal that really has none."], "caution": "Some of these results are doubtful; see the notes after them.", "values": {"refractive_index_at_long_wavelengths": 2.73, "electronic_permittivity": 7.45, "refractive_index_at_589_nm": 1.6, "refractive_index_at_589_nm_by_polarisation": {"at 27° from a": 1.14, "at 15° from c": 1.82, "at 16° from b": 1.9}, "birefringence_at_long_wavelengths": 1.218, "birefringence_at_589_nm": 0.765, "abbe_number": null, "onset_of_direct_absorption_at_1_per_μm_eV": 0.98, "onset_above_band_gap_eV": 0.0, "onset_of_direct_absorption_at_10_per_μm_eV": 0.99, "direct_absorption_at_589_nm_per_μm": 13, "efficiency_of_an_ideal_solar_cell_0.5_μm_thick_by_direct_absorption_percent": 31.0}, "structure": {"cell": {"a": 6.024, "b": 6.499, "c": 7.225, "alpha": 89.3, "beta": 91.65, "gamma": 94.62}, "sites": [["Cs", "1a", 0, 0, 0], ["Ir", "1a", 0.7576, 0.326, 0.4993], ["H", "1a", 0.3048, 0.5511, 0.4034], ["Br", "1a", -0.0087, 0.4955, 0.7502], ["Br", "1a", 0.0179, 0.5016, 0.2692], ["Br", "1a", 0.5106, 0.1567, 0.7247], ["Br", "1a", 0.5323, 0.1792, 0.2351], ["Br", "1a", 0.5289, 0.6361, 0.4939], ["Br", "1a", 0.9856, 0.0289, 0.5031]], "relaxed_in": "r²SCAN+rVV10", "starting_structure": "a calculated one from the Alexandria database"}, "ground_state": {"method": "r²SCAN+rVV10", "program": "dft", "energy_above_hull_meV_per_atom": 85, "magnetic_order": "antiferromagnetic"}, "notes_on_the_results": {"notes": ["Every transition is moved up by 0.77 eV, which makes the least direct gap 0.98 eV, as in HSE06. That is also its band gap.", "The transition across r²SCAN+rVV10's least direct gap is forbidden or nearly so: its Kane energy 2|p|²/m is under 0.01 eV. No transition at that point up to 3.0 eV higher has a mean Kane energy of 1 eV. But absorption is strong just above that gap, so the transition across the least direct gap doesn't describe the edge.", "The polarisations' onsets lie close together: their spread, from where one reaches 1 per μm to where all do, is 0.01 eV.", "Up to 8 eV, the mean ε₂, smoothed by 0.1 eV, has peaks of 14 at 1.1 eV, 2.8 at 4.8 eV and 5.7 at 6.2 eV.", "Light of 589 nm lies above the direct gap, so the index there is the real part of a complex one, which we haven't tested and which can change fast with the wavelength. The mean index rises by 0.1577 from 656 to 486 nm, for an Abbe number of 3.7, which doesn't count, since the crystal absorbs at or near those wavelengths.", "Sunlight (AM1.5G) offers 49.4 mA/cm² above the band gap of 0.98 eV, of which a film 500 nm thick on a mirror, with no reflection at its front, absorbs 48.9. With only the radiative loss of a perfect absorber with that gap, a film's efficiency would be 31.0%. That is as uncertain as the absorption near the edge.", "The shift exceeds the gap that it corrects, so the strength of the absorption near the edge is uncertain. Where that absorption is strong, the index is uncertain too, even at long wavelengths. In a magnet one shift for all transitions is crude, and those within an ion's own shell, which colour many such crystals, are missing. If p, d or f levels of Ir form a band edge, spin–orbit coupling mixes them, which can brighten a weak or forbidden transition, though not one that parity forbids."]}, "run_times": {"this_property": ["HSE06 single point with band energies, 3 runs (18 atoms, 18 k-points, spin-polarised): from 36 s to 2.1 min (both of those: bands at 10 k-points) on 32 vCPUs, summing to 3.4 min.", "PBEsol+U single point, 6 runs (18 atoms, 6 k-points, spin-polarised): 7 to 9 s each on 4 vCPUs (AMD EPYC), summing to 48 s.", "PBEsol+U search for the lowest filling of the orbitals (18 atoms, 6 k-points, spin-polarised, light settings): 43 s on 4 vCPUs (AMD EPYC).", "r²SCAN+rVV10 single point with independent-particle optics (18 atoms, 180 k-points, 177 bands, k·p interpolation between the k-points, spin-polarised): 4.9 min on 16 vCPUs (Intel Xeon).", "r²SCAN+rVV10 single point with independent-particle optics (18 atoms, 180 k-points, 1 k-point for the optics, 34 empty bands, spin-polarised): 1.9 min on 16 vCPUs (AMD EPYC).", "Together these used 3.7 vCPU-hours."]}}